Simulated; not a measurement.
{"material": "P4/mmm CoPt(001) on Fm-3m Co₂MnSi(110)", "family": "joints between two conductors", "design": {"substrate": "Co2MnSi", "film": "CoPt", "fit": 1}, "method": "One abrupt interface between two stoichiometric slabs in vacuum, at 0 K, with the film strained to the substrate. Indices are on the axes of each space group's standard setting. Each crystal was relaxed beforehand in r²SCAN+rVV10 in VASP. The learned potential PET-MAD ranked its faces and endings, and with D3 chose the arrangement, and but for magnetic metals and some other magnets set the film's thinning and inner displacements and each slab's far face, which DFT holds as they are. r²SCAN+rVV10 in our DFT code (PAW, 480 eV, dipole correction) relaxed up to 6 Å on each side of the interface, and the same atoms of each slab alone, for up to three pairs of endings. The values are those of the pair with the highest work of separation less the cost of its two cuts, which is the potential's less what the bare slabs gain in DFT.", "check_against_measurements": {"summary": "The works were compared with published values for 30 pairs. The 6 pairs of solid elements, whose values rest on estimated surface energies, were 0.27 J/m² off (root mean square), but the 24 of a metal on a carbide, nitride or boride, mostly measured as liquid drops and then raised by 28% (the median by which the solid metals' calculated surface energies exceed their liquids' measured surface tensions), were 1.3 J/m² too high on average, and their differences hardly beat predicting none (1.15 against 1.26 J/m²). The work functions of 41 faces, nearly all of elements, were 0.31 eV off, and 0.11 eV too low on average. Works between other compounds, and the distance, are unchecked. About a fifth of the library was added after this comparison: most of its magnets, ordered alloys and semimetals, every crystal of over 24 atoms, and those with Pr, Nd or a noble gas.", "properties": {"work of separation": {"bar": "missed, with an error in a change of 1.18 J/m², against a bar of 0.45 and 1.44 for predicting no change", "least_change_taken_as_resolved": "1.45 J/m²"}, "contact potential": {"bar": "missed, with an error in a change of 0.41 eV, against a bar of 0.30 and 0.82 for predicting no change", "least_change_taken_as_resolved": "0.45 eV"}}}, "warnings": ["Nothing tests how far the two crystals would react in time, or whether this interface could be grown. Other faces, endings or oxygen contents can give very different values."], "substrate": {"formula": "Co2MnSi", "space_group": "Fm-3m", "lattice_lengths_A": [5.573, 5.573, 5.573], "face": "(110)", "cells_in_the_ending": 1, "outer_planes_before_relaxing": "Co₂MnSi, Co₂MnSi at 2.0 Å", "on_the_relaxed_bare_face": "each element's outermost atom lies at a depth of 0.0 Å for Mn, 0.1 Å for Co and 0.2 Å for Si", "bare_work_function_eV": 4.79}, "film": {"formula": "CoPt", "space_group": "P4/mmm", "lattice_lengths_A": [2.672, 2.672, 3.711], "face": "(001)", "cells_in_the_ending": 1, "outer_planes_before_relaxing": "Co, Pt at 1.9 Å", "on_the_relaxed_bare_face": "each element's outermost atom lies at a depth of 0.0 Å for Co and 1.8 Å for Pt", "note": "The lattice lengths are the unstrained crystal's, and the bare levels the strained film's.", "bare_work_function_eV": 4.41}, "fit": "6 cells of CoPt(001) on 2 of Co₂MnSi(110), with [100] along [001], in 43.9 Å² and 96 atoms; the film is strained by +4.3% and −1.7% in the plane and −1.4% along its normal", "values": {"work_of_separation_J_per_m2": 4.42, "shortest_distance_across_A": 2.32, "contact_potential_eV": -0.38}, "standard_errors": {}, "definitions": {"work_of_separation_J_per_m2": "The energy to part the interface into two relaxed slabs, with the film still strained.", "shortest_distance_across_A": "The shortest distance between an atom of the substrate and one of the film.", "contact_potential_eV": "The film's work function less the substrate's, on the bare faces that join."}, "search": ["the learned potential PET-MAD, with D3's dispersion, relaxed 32 placings of 2 pairs of endings, and has a work of separation of 4.80 J/m² for this one", "Co₂MnSi ends, before relaxing and in one cell of its face, in Co₂MnSi, Co₂MnSi at 2.0 Å", "CoPt ends, before relaxing and in one cell of its face, in Co, Pt at 1.9 Å", "the potential has no spin, and was given Ni in place of Co", "in the search, ferromagnetic Co₂MnSi kept its bulk's structure throughout", "in the search, ferromagnetic CoPt kept its bulk's structure throughout"], "other_endings": ["in the same DFT with CoPt ending in Pt, Co at 1.9 Å, which ranks 0.21 J/m² behind: contact potential +0.46 eV and work of separation 4.16 J/m², with a bare work function of 5.25 eV for CoPt and Pt–Si nearest across (its joined cell's furthest atom, of Pt, moved 0.33 Å)"], "bonding": "shortest distance across 2.32 Å (Co–Si, the film's atom first); contacts within 1.17 times their covalent radii and 0.7 Å of both atoms' shortest: Co–Si 4.6 per nm² at 2.32–2.33 Å, Co–Mn 9.1 per nm² at 2.34–2.78 Å, Co–Co 27.3 per nm² at 2.36–2.68 Å", "structure": {"cell_A": [[0.0, 5.573, 0.0], [-7.881, 0.0, 0.0], [0.0, 0.0, 38.4]], "symbols": "Co Co Mn Si Co Co Mn Si Co Co Mn Si Co Co Mn Si Co Co Mn Si Co Co Mn Si Co Co Mn Si Co Co Mn Si Co Co Mn Si Co Co Mn Si Co Co Mn Si Co Co Mn Si Pt Co Pt Co Pt Co Pt Co Pt Co Pt Co Pt Co Pt Co Pt Co Pt Co Pt Co Pt Co Pt Co Pt Co Pt Co Pt Co Pt Co Pt Co Pt Co Pt Co Pt Co Pt Co Pt Co Pt Co", "substrate_atoms": 48, "positions_from_the_learned_potential_A": [[-3.94, 4.18, 6.88], [-3.94, 1.39, 6.88], [-1.97, 2.79, 6.88], [-1.97, 0.0, 6.88], [-1.97, 1.39, 8.85], [-1.97, 4.18, 8.85], [-3.94, 0.0, 8.85], [-3.94, 2.79, 8.85], [-3.94, 4.18, 10.82], [-3.94, 1.39, 10.82], [-1.97, 2.79, 10.82], [-1.97, 0.0, 10.82], [-1.97, 1.39, 12.79], [-1.97, 4.18, 12.79], [-3.94, 0.0, 12.79], [-3.94, 2.79, 12.79], [-3.94, 4.18, 14.76], [-3.94, 1.39, 14.76], [-1.97, 2.79, 14.76], [-1.97, 0.0, 14.76], [-1.97, 1.39, 16.73], [-1.97, 4.18, 16.73], [-3.94, 0.0, 16.73], [-3.94, 2.79, 16.73], [0.0, 4.18, 6.88], [0.0, 1.39, 6.88], [-5.91, 2.79, 6.88], [-5.91, 0.0, 6.88], [-5.91, 1.39, 8.85], [-5.91, 4.18, 8.85], [0.0, 0.0, 8.85], [0.0, 2.79, 8.85], [0.0, 4.18, 10.82], [0.0, 1.39, 10.82], [-5.91, 2.79, 10.82], [-5.91, 0.0, 10.82], [-5.91, 1.39, 12.79], [-5.91, 4.18, 12.79], [0.0, 0.0, 12.79], [0.0, 2.79, 12.79], [0.0, 4.18, 14.76], [0.0, 1.39, 14.76], [-5.91, 2.79, 14.76], [-5.91, 0.0, 14.76], [-5.91, 1.39, 16.73], [-5.91, 4.18, 16.73], [0.0, 0.0, 16.73], [0.0, 2.79, 16.73], [-7.24, 4.17, 31.52], [-0.67, 2.78, 29.69], [-7.24, 4.17, 27.86], [-0.67, 2.78, 26.03], [-7.24, 4.17, 24.2], [-0.67, 2.78, 22.38], [-7.24, 4.17, 20.55], [-0.67, 2.78, 18.72], [-4.61, 4.17, 31.52], [-5.93, 2.78, 29.69], [-4.61, 4.17, 27.86], [-5.93, 2.78, 26.03], [-4.61, 4.17, 24.2], [-5.93, 2.78, 22.38], [-4.61, 4.17, 20.55], [-5.93, 2.78, 18.72], [-1.99, 4.17, 31.52], [-3.3, 2.78, 29.69], [-1.99, 4.17, 27.86], [-3.3, 2.78, 26.03], [-1.99, 4.17, 24.2], [-3.3, 2.78, 22.38], [-1.99, 4.17, 20.55], [-3.3, 2.78, 18.72], [-7.24, 1.38, 31.52], [-0.67, 5.56, 29.69], [-7.24, 1.38, 27.86], [-0.67, 5.56, 26.03], [-7.24, 1.38, 24.2], [-0.67, 5.56, 22.38], [-7.24, 1.38, 20.55], [-0.67, 5.56, 18.72], [-4.61, 1.38, 31.52], [-5.93, 5.56, 29.69], [-4.61, 1.38, 27.86], [-5.93, 5.56, 26.03], [-4.61, 1.38, 24.2], [-5.93, 5.56, 22.38], [-4.61, 1.38, 20.55], [-5.93, 5.56, 18.72], [-1.99, 1.38, 31.52], [-3.3, 5.56, 29.69], [-1.99, 1.38, 27.86], [-3.3, 5.56, 26.03], [-1.99, 1.38, 24.2], [-3.3, 5.56, 22.38], [-1.99, 1.38, 20.55], [-3.3, 5.56, 18.72]], "relaxed_positions_A": [[-3.94, 4.18, 6.88], [-3.94, 1.39, 6.88], [-1.97, 2.79, 6.88], [-1.97, 0.0, 6.88], [-1.97, 1.39, 8.85], [-1.97, 4.18, 8.85], [-3.94, 0.0, 8.85], [-3.94, 2.79, 8.85], [-3.94, 4.18, 10.82], [-3.94, 1.39, 10.82], [-1.97, 2.79, 10.82], [-1.97, 0.0, 10.82], [-1.97, 1.4, 12.82], [-1.97, 4.17, 12.82], [-3.93, -0.0, 12.78], [-3.93, 2.79, 12.78], [-3.94, 4.19, 14.75], [-3.94, 1.38, 14.75], [-1.97, 2.79, 14.83], [-1.97, -0.0, 14.82], [-1.97, 1.42, 16.98], [-1.97, 4.15, 16.98], [-3.98, 0.0, 16.73], [-3.96, 2.79, 16.58], [0.0, 4.18, 6.88], [0.0, 1.39, 6.88], [-5.91, 2.79, 6.88], [-5.91, 0.0, 6.88], [-5.91, 1.39, 8.85], [-5.91, 4.18, 8.85], [0.0, 0.0, 8.85], [0.0, 2.79, 8.85], [0.0, 4.18, 10.82], [0.0, 1.39, 10.82], [-5.91, 2.79, 10.82], [-5.91, 0.0, 10.82], [-5.91, 1.39, 12.79], [-5.91, 4.18, 12.79], [-0.0, -0.0, 12.78], [-0.0, 2.79, 12.79], [-0.01, 4.19, 14.75], [-0.01, 1.38, 14.75], [-5.91, 2.79, 14.74], [-5.91, -0.0, 14.74], [-5.91, 1.44, 16.78], [-5.91, 4.13, 16.78], [0.04, -0.0, 16.75], [0.02, 2.79, 16.59], [-7.23, 4.17, 31.59], [-0.67, 2.78, 29.76], [-7.23, 4.17, 27.93], [-0.67, 2.78, 26.1], [-7.23, 4.17, 24.27], [-0.62, 2.78, 22.46], [-7.23, 4.17, 20.54], [-0.74, 2.78, 18.79], [-4.61, 4.17, 31.59], [-5.92, 2.78, 29.76], [-4.61, 4.17, 27.93], [-5.92, 2.78, 26.1], [-4.61, 4.17, 24.27], [-5.92, 2.78, 22.44], [-4.62, 4.17, 20.55], [-5.93, 2.78, 18.73], [-1.98, 4.17, 31.59], [-3.29, 2.78, 29.76], [-1.98, 4.17, 27.93], [-3.29, 2.78, 26.1], [-1.98, 4.17, 24.27], [-3.34, 2.78, 22.46], [-1.98, 4.13, 20.71], [-3.22, 2.78, 18.79], [-7.23, 1.39, 31.59], [-0.67, 5.57, 29.76], [-7.23, 1.39, 27.93], [-0.67, 5.57, 26.1], [-7.23, 1.39, 24.27], [-0.65, 5.57, 22.45], [-7.23, 1.39, 20.55], [-0.8, 5.57, 18.93], [-4.61, 1.39, 31.59], [-5.92, 5.57, 29.76], [-4.61, 1.39, 27.93], [-5.92, 5.57, 26.1], [-4.61, 1.39, 24.27], [-5.93, 5.57, 22.43], [-4.62, 1.39, 20.55], [-5.92, 5.57, 18.72], [-1.98, 1.39, 31.59], [-3.29, 5.57, 29.76], [-1.98, 1.39, 27.93], [-3.29, 5.57, 26.1], [-1.98, 1.39, 24.27], [-3.32, 5.57, 22.44], [-1.98, 1.43, 20.71], [-3.15, 5.57, 18.92]], "largest_force_eV_per_A": 0.06}, "run_times": ["structure search with the learned potential PET-MAD and D3 (96 atoms): 74 s on 16 vCPUs (AMD EPYC).", "r²SCAN+rVV10 relaxation of a slab in our DFT code, 8 runs (48 to 96 atoms): 74 to 5,221 s each on 16 vCPUs (AMD EPYC, Intel Xeon).", "r²SCAN+rVV10 single point of a slab in our DFT code, 4 runs (48 to 96 atoms): 39 to 1,652 s each on 16 vCPUs (AMD EPYC, Intel Xeon).", "r²SCAN+rVV10 single point of a slab in our DFT code (96 atoms): 14,898 s on 16 vCPUs (Intel Xeon)."]}